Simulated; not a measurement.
{"formula": "CaAl2O4", "space_group": "Pnma", "property": "Bader charges", "method": {"name": "r²SCAN, with Bader's analysis of the density", "program": "our DFT code", "known_error": "In our tests on over 100 crystals, our DFT code's and VASP's mean charges of an element differed by 0.01 e in the median, and by about 0.3 e at most, in perchlorates, where our DFT code's match a calculation with all the electrons."}, "notes": ["A Bader charge is not an oxidation state: in a salt it's usually smaller, and in an alloy it also counts how the atoms share the space.", "Our own script averages the atoms' charges, and gives any maximum of the density on a bond between two like atoms of a non-metal or metalloid to those atoms.", "The remaining notes are on the crystal's structure and ground state.", "The measured crystal that matches it was made under high pressure, and may be only metastable at normal pressure.", "A real form can lie above another if it is made at high pressure or temperature. DFT can also misrank two forms, as r²SCAN puts rutile above anatase, and hcp Co above bcc.", "The gap in r²SCAN is typically 20 to 30% too narrow, by our tests."], "caution": "The crystal's structure or ground state is in some doubt; see the notes after the results.", "structure": {"cell": {"a": 8.906, "b": 2.867, "c": 10.312}, "sites": [["Ca", "4c", 0.2421, 0.25, 0.1559], ["Al", "4c", 0.0617, 0.25, 0.3891], ["Al", "4c", 0.0814, 0.25, 0.8973], ["O", "4c", 0.0774, 0.25, 0.5719], ["O", "4c", 0.2967, 0.25, 0.8466], ["O", "4c", 0.3857, 0.25, 0.5196], ["O", "4c", 0.4738, 0.25, 0.2845]], "relaxed_in": "r²SCAN", "starting_structure": "a measured one from the Crystallography Open Database"}, "values": {"mean_charges_e": {"Ca": 1.54, "Al": 2.58, "O": -1.67}, "mean_basin_volumes_Å3": {"Ca": 10.1, "Al": 3.3, "O": 12.3}}, "ground_state": {"method": "r²SCAN", "program": "our DFT code", "energy_above_hull_meV_per_atom": 31, "magnetic_order": "none"}, "notes_on_the_results": {"notes": ["The remaining notes are on the crystal's structure and ground state.", "The crystal lies 31 meV per atom above another structure of this formula, one from the Materials Project in space group P2_1/m."]}, "run_times": {"this_property": ["Our DFT code, r²SCAN single point with Bader charges (28 atoms, 162 k-points): 12 s on 16 vCPUs (Intel Xeon)."]}}